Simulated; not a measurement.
{"series": "A free film of brookite (Pbca) TiO2 with (111) faces, 4 layers of cations thick, at its crystal's own lattice, with both faces ended alike", "what_changes": "the ending", "about": "These values are gathered from the members' own records, and the series may have further members that aren't given here. A pair of members is compared in the methods that have both. The methods disagree on it if two put it in opposite orders, each by more than any stated margin, and it's otherwise too close to tell if one is within that margin. Signs are counted likewise. A percentage is null where the mean size is within the margin. Agreement between methods doesn't show that they're right.", "quantities": [{"quantity": "the film's gap, in eV", "methods_and_checks": [{"for": ["bare"], "about": "Single points, in VASP unless another code is named, on r²SCAN+rVV10 structures that the learned potential PET-MAD searched, at 0 K with static nuclei. One-shot HSE06 is HSE06's energy and levels on r²SCAN+rVV10's orbitals, without self-consistency. The crystals' ionisation energies in HSE06, one-shot or self-consistent, against 9 from photoemission on oxides and GaN: 7% off on average (our mark is 10%), and 3 are too large in size; the changes between them are 71% off (mark 50%), and 24 of 27 go the right way. This missed our marks. A search with twice the effort, from another seed, found a lower form, by over 0.02 J/m², in 0 of 40 bare films that keep their phase. The largest gain was 0.00 J/m², or 0% of their mean surface energy. The records give the forms so found, but a film with no such start may have missed as much. One-shot gaps are wider than self-consistent ones by 10% in TiO2, 32% in CeO2, and within 5% of them in our other compounds that had both."}, {"for": ["4 × (H2O taken up) on each face", "7 × (H2O taken up) on each face", "4 × (HF taken up) on each face"], "about": "Single points, in VASP unless another code is named, on r²SCAN+rVV10 structures that the learned potential PET-MAD searched, at 0 K with static nuclei. One-shot HSE06 is HSE06's energy and levels on r²SCAN+rVV10's orbitals, without self-consistency. The crystals' ionisation energies in HSE06, one-shot or self-consistent, against 9 from photoemission on oxides and GaN: 7% off on average (our mark is 10%), and 3 are too large in size; the changes between them are 71% off (mark 50%), and 24 of 27 go the right way. This missed our marks. A search with twice the effort, from another seed, found a lower form, by over 0.02 J/m², in 3 of 34 films with an ending or moved ions that keep their phase. The largest gain was 0.09 J/m², or 8% of their mean surface energy. The records give the forms so found, but a film with no such start may have missed as much. With hydrogen on the faces, the levels depend on which of several nearly tied arrangements is lowest. In 33 of our first 94 watered films with several forms, those within 0.1 eV of each other differed by over 0.5 eV in the vacuum's step, and by up to 1.9 eV, or 30% of an ionisation energy. One-shot gaps are wider than self-consistent ones by 10% in TiO2, 32% in CeO2, and within 5% of them in our other compounds that had both."}], "members": [{"member": "bare", "r²SCAN+rVV10": 2.88, "one-shot HSE06": 4.42}, {"member": "4 × (H2O taken up) on each face"}, {"member": "7 × (H2O taken up) on each face", "note": "The bare film that its change counts from lies on another cut of the crystal, so that change includes rearranging the film from one cut to the other. Some of its molecules are on no cation, and its levels depend on how those are turned, so they aren't compared. Its cut leaves two unlike faces."}, {"member": "4 × (HF taken up) on each face", "r²SCAN+rVV10": 2.82, "one-shot HSE06": 4.35}]}, {"quantity": "the crystal's ionisation energy through the film's faces, as their mean, in eV", "methods_and_checks": [{"for": ["bare"], "about": "Single points, in VASP unless another code is named, on r²SCAN+rVV10 structures that the learned potential PET-MAD searched, at 0 K with static nuclei. One-shot HSE06 is HSE06's energy and levels on r²SCAN+rVV10's orbitals, without self-consistency. The crystals' ionisation energies in HSE06, one-shot or self-consistent, against 9 from photoemission on oxides and GaN: 7% off on average (our mark is 10%), and 3 are too large in size; the changes between them are 71% off (mark 50%), and 24 of 27 go the right way. This missed our marks. A search with twice the effort, from another seed, found a lower form, by over 0.02 J/m², in 0 of 40 bare films that keep their phase. The largest gain was 0.00 J/m², or 0% of their mean surface energy. The records give the forms so found, but a film with no such start may have missed as much. One-shot gaps are wider than self-consistent ones by 10% in TiO2, 32% in CeO2, and within 5% of them in our other compounds that had both."}, {"for": ["4 × (H2O taken up) on each face", "7 × (H2O taken up) on each face", "4 × (HF taken up) on each face"], "about": "Single points, in VASP unless another code is named, on r²SCAN+rVV10 structures that the learned potential PET-MAD searched, at 0 K with static nuclei. One-shot HSE06 is HSE06's energy and levels on r²SCAN+rVV10's orbitals, without self-consistency. The crystals' ionisation energies in HSE06, one-shot or self-consistent, against 9 from photoemission on oxides and GaN: 7% off on average (our mark is 10%), and 3 are too large in size; the changes between them are 71% off (mark 50%), and 24 of 27 go the right way. This missed our marks. A search with twice the effort, from another seed, found a lower form, by over 0.02 J/m², in 3 of 34 films with an ending or moved ions that keep their phase. The largest gain was 0.09 J/m², or 8% of their mean surface energy. The records give the forms so found, but a film with no such start may have missed as much. With hydrogen on the faces, the levels depend on which of several nearly tied arrangements is lowest. In 33 of our first 94 watered films with several forms, those within 0.1 eV of each other differed by over 0.5 eV in the vacuum's step, and by up to 1.9 eV, or 30% of an ionisation energy. One-shot gaps are wider than self-consistent ones by 10% in TiO2, 32% in CeO2, and within 5% of them in our other compounds that had both."}], "members": [{"member": "bare", "r²SCAN+rVV10": 7.57, "one-shot HSE06": 8.25}, {"member": "4 × (H2O taken up) on each face"}, {"member": "7 × (H2O taken up) on each face", "note": "The bare film that its change counts from lies on another cut of the crystal, so that change includes rearranging the film from one cut to the other. Some of its molecules are on no cation, and its levels depend on how those are turned, so they aren't compared. Its cut leaves two unlike faces."}, {"member": "4 × (HF taken up) on each face", "r²SCAN+rVV10": 7.89, "one-shot HSE06": 8.57}]}, {"quantity": "the mean surface stress, in N/m", "methods_and_checks": [{"for": ["bare"], "about": "Single points, in VASP unless another code is named, on r²SCAN+rVV10 structures that the learned potential PET-MAD searched, at 0 K with static nuclei. One-shot HSE06 is HSE06's energy and levels on r²SCAN+rVV10's orbitals, without self-consistency. It hasn't been checked against measurements. A search with twice the effort, from another seed, found a lower form, by over 0.02 J/m², in 0 of 40 bare films that keep their phase. The largest gain was 0.00 J/m², or 0% of their mean surface energy. The records give the forms so found, but a film with no such start may have missed as much."}, {"for": ["4 × (H2O taken up) on each face", "7 × (H2O taken up) on each face", "4 × (HF taken up) on each face"], "about": "Single points, in VASP unless another code is named, on r²SCAN+rVV10 structures that the learned potential PET-MAD searched, at 0 K with static nuclei. One-shot HSE06 is HSE06's energy and levels on r²SCAN+rVV10's orbitals, without self-consistency. It hasn't been checked against measurements. A search with twice the effort, from another seed, found a lower form, by over 0.02 J/m², in 3 of 34 films with an ending or moved ions that keep their phase. The largest gain was 0.09 J/m², or 8% of their mean surface energy. The records give the forms so found, but a film with no such start may have missed as much."}], "members": [{"member": "bare", "r²SCAN+rVV10": 0.22}, {"member": "4 × (H2O taken up) on each face"}, {"member": "7 × (H2O taken up) on each face", "note": "The bare film that its change counts from lies on another cut of the crystal, so that change includes rearranging the film from one cut to the other. Some of its molecules are on no cation, and its levels depend on how those are turned, so they aren't compared. Its cut leaves two unlike faces.", "r²SCAN+rVV10": -0.19}, {"member": "4 × (HF taken up) on each face", "r²SCAN+rVV10": -0.27}]}, {"quantity": "the mean surface energy of its two faces, against free H2O at 0 K, in J/m²", "methods_and_checks": ["Single points, in VASP unless another code is named, on r²SCAN+rVV10 structures that the learned potential PET-MAD searched, at 0 K with static nuclei. One-shot HSE06 is HSE06's energy and levels on r²SCAN+rVV10's orbitals, without self-consistency. r²SCAN+rVV10's adsorption energies of water, with no vibrations, against 10 heats measured on oxides' powders: 39% off on average (our mark is 25%), and 10 are too large in size; the changes between them are 59% off (mark 50%), and 26 of 33 go the right way. This missed our marks. r²SCAN+rVV10's adsorption energies of water and ammonia, with no vibrations, against 6 from thermal desorption off single faces of TiO2 and MgO: 24% off on average (our mark is 25%), and 5 are too large in size; the changes between them are 40% off (mark 50%), and 6 of 6 go the right way. This met our marks. r²SCAN+rVV10's surface energies with water, against 7 measured on powders: 62% off on average (our mark is 25%), and 0 are too large in size; the changes between them are 92% off (mark 50%), and 13 of 17 go the right way. This missed our marks. A search with twice the effort, from another seed, found a lower form, by over 0.02 J/m², in 3 of 34 films with an ending or moved ions that keep their phase. The largest gain was 0.09 J/m², or 8% of their mean surface energy. The records give the forms so found, but a film with no such start may have missed as much."], "members": [{"member": "4 × (H2O taken up) on each face", "r²SCAN+rVV10": 0.036, "r²SCAN": -0.049, "PBEsol": -0.105, "LDA": -0.213, "one-shot HSE06": -0.026}, {"member": "7 × (H2O taken up) on each face", "note": "The bare film that its change counts from lies on another cut of the crystal, so that change includes rearranging the film from one cut to the other. Some of its molecules are on no cation, and its levels depend on how those are turned, so they aren't compared. Its cut leaves two unlike faces.", "r²SCAN+rVV10": -0.474, "r²SCAN": -0.469, "PBEsol": -0.552, "LDA": -0.912, "one-shot HSE06": -0.334}], "agreement": {"margin": 0.02, "all methods": {"on_each_member's_sign": {"agree": 1, "disagree": 1}, "on_each_pair's_order": {"agree": 1, "disagree": 0}}, "r²SCAN against r²SCAN+rVV10": {"on_each_member's_sign": {"agree": 1, "disagree": 1}, "on_each_pair's_order": {"agree": 1, "disagree": 0}, "mean_difference": -0.04, "mean_absolute_difference_as_percent_of_the_mean_size": 17.6, "mean_absolute_difference_in_changes_between_members_as_percent_of_their_mean_size": 17.6}, "PBEsol against r²SCAN+rVV10": {"on_each_member's_sign": {"agree": 1, "disagree": 1}, "on_each_pair's_order": {"agree": 1, "disagree": 0}, "mean_difference": -0.11, "mean_absolute_difference_as_percent_of_the_mean_size": 42.9, "mean_absolute_difference_in_changes_between_members_as_percent_of_their_mean_size": 12.4}, "LDA against r²SCAN+rVV10": {"on_each_member's_sign": {"agree": 1, "disagree": 1}, "on_each_pair's_order": {"agree": 1, "disagree": 0}, "mean_difference": -0.344, "mean_absolute_difference_as_percent_of_the_mean_size": 134.7, "mean_absolute_difference_in_changes_between_members_as_percent_of_their_mean_size": 37.1}, "one-shot HSE06 against r²SCAN+rVV10": {"on_each_member's_sign": {"agree": 1, "disagree": 1}, "on_each_pair's_order": {"agree": 1, "disagree": 0}, "mean_difference": 0.039, "mean_absolute_difference_as_percent_of_the_mean_size": 39.6, "mean_absolute_difference_in_changes_between_members_as_percent_of_their_mean_size": 39.6}}}, {"quantity": "the film's energy over the compound's usual crystal, against free H2O at 0 K, in meV per cation", "methods_and_checks": ["Single points, in VASP unless another code is named, on r²SCAN+rVV10 structures that the learned potential PET-MAD searched, at 0 K with static nuclei. One-shot HSE06 is HSE06's energy and levels on r²SCAN+rVV10's orbitals, without self-consistency. r²SCAN+rVV10's adsorption energies of water, with no vibrations, against 10 heats measured on oxides' powders: 39% off on average (our mark is 25%), and 10 are too large in size; the changes between them are 59% off (mark 50%), and 26 of 33 go the right way. This missed our marks. r²SCAN+rVV10's adsorption energies of water and ammonia, with no vibrations, against 6 from thermal desorption off single faces of TiO2 and MgO: 24% off on average (our mark is 25%), and 5 are too large in size; the changes between them are 40% off (mark 50%), and 6 of 6 go the right way. This met our marks. r²SCAN+rVV10's surface energies with water, against 7 measured on powders: 62% off on average (our mark is 25%), and 0 are too large in size; the changes between them are 92% off (mark 50%), and 13 of 17 go the right way. This missed our marks. A search with twice the effort, from another seed, found a lower form, by over 0.02 J/m², in 3 of 34 films with an ending or moved ions that keep their phase. The largest gain was 0.09 J/m², or 8% of their mean surface energy. The records give the forms so found, but a film with no such start may have missed as much."], "members": [{"member": "4 × (H2O taken up) on each face", "r²SCAN+rVV10": -5.4, "r²SCAN": -42.9, "PBEsol": -72.3, "LDA": -93.1, "one-shot HSE06": -50.2}, {"member": "7 × (H2O taken up) on each face", "note": "The bare film that its change counts from lies on another cut of the crystal, so that change includes rearranging the film from one cut to the other. Some of its molecules are on no cation, and its levels depend on how those are turned, so they aren't compared. Its cut leaves two unlike faces.", "r²SCAN+rVV10": -152.4, "r²SCAN": -164.1, "PBEsol": -201.1, "LDA": -294.6, "one-shot HSE06": -139.1}], "agreement": {"margin": 3.0, "all methods": {"on_each_member's_sign": {"agree": 2, "disagree": 0}, "on_each_pair's_order": {"agree": 1, "disagree": 0}}, "r²SCAN against r²SCAN+rVV10": {"on_each_member's_sign": {"agree": 2, "disagree": 0}, "on_each_pair's_order": {"agree": 1, "disagree": 0}, "mean_difference": -24.6, "mean_absolute_difference_as_percent_of_the_mean_size": 31.2, "mean_absolute_difference_in_changes_between_members_as_percent_of_their_mean_size": 17.6}, "PBEsol against r²SCAN+rVV10": {"on_each_member's_sign": {"agree": 2, "disagree": 0}, "on_each_pair's_order": {"agree": 1, "disagree": 0}, "mean_difference": -57.8, "mean_absolute_difference_as_percent_of_the_mean_size": 73.3, "mean_absolute_difference_in_changes_between_members_as_percent_of_their_mean_size": 12.4}, "LDA against r²SCAN+rVV10": {"on_each_member's_sign": {"agree": 2, "disagree": 0}, "on_each_pair's_order": {"agree": 1, "disagree": 0}, "mean_difference": -115.0, "mean_absolute_difference_as_percent_of_the_mean_size": 145.7, "mean_absolute_difference_in_changes_between_members_as_percent_of_their_mean_size": 37.1}, "one-shot HSE06 against r²SCAN+rVV10": {"on_each_member's_sign": {"agree": 2, "disagree": 0}, "on_each_pair's_order": {"agree": 1, "disagree": 0}, "mean_difference": -15.7, "mean_absolute_difference_as_percent_of_the_mean_size": 36.8, "mean_absolute_difference_in_changes_between_members_as_percent_of_their_mean_size": 39.5}}}, {"quantity": "the energy of the change from the bare film, against free H2O at 0 K, in eV for each (H2O taken up)", "methods_and_checks": ["Single points, in VASP unless another code is named, on r²SCAN+rVV10 structures that the learned potential PET-MAD searched, at 0 K with static nuclei. One-shot HSE06 is HSE06's energy and levels on r²SCAN+rVV10's orbitals, without self-consistency. r²SCAN+rVV10's adsorption energies of water, with no vibrations, against 10 heats measured on oxides' powders: 39% off on average (our mark is 25%), and 10 are too large in size; the changes between them are 59% off (mark 50%), and 26 of 33 go the right way. This missed our marks. r²SCAN+rVV10's adsorption energies of water and ammonia, with no vibrations, against 6 from thermal desorption off single faces of TiO2 and MgO: 24% off on average (our mark is 25%), and 5 are too large in size; the changes between them are 40% off (mark 50%), and 6 of 6 go the right way. This met our marks. r²SCAN+rVV10's surface energies with water, against 7 measured on powders: 62% off on average (our mark is 25%), and 0 are too large in size; the changes between them are 92% off (mark 50%), and 13 of 17 go the right way. This missed our marks. A search with twice the effort, from another seed, found a lower form, by over 0.02 J/m², in 3 of 34 films with an ending or moved ions that keep their phase. The largest gain was 0.09 J/m², or 8% of their mean surface energy. The records give the forms so found, but a film with no such start may have missed as much."], "members": [{"member": "4 × (H2O taken up) on each face", "r²SCAN+rVV10": -1.362, "r²SCAN": -1.208, "PBEsol": -1.15, "LDA": -1.535, "one-shot HSE06": -1.03}, {"member": "7 × (H2O taken up) on each face", "note": "The bare film that its change counts from lies on another cut of the crystal, so that change includes rearranging the film from one cut to the other. Some of its molecules are on no cation, and its levels depend on how those are turned, so they aren't compared. Its cut leaves two unlike faces.", "r²SCAN+rVV10": -1.114, "r²SCAN": -0.967, "PBEsol": -0.952, "LDA": -1.338, "one-shot HSE06": -0.791}], "agreement": {"margin": 0.03, "all methods": {"on_each_member's_sign": {"agree": 2, "disagree": 0}, "on_each_pair's_order": {"agree": 1, "disagree": 0}}, "r²SCAN against r²SCAN+rVV10": {"on_each_member's_sign": {"agree": 2, "disagree": 0}, "on_each_pair's_order": {"agree": 1, "disagree": 0}, "mean_difference": 0.151, "mean_absolute_difference_as_percent_of_the_mean_size": 12.2, "mean_absolute_difference_in_changes_between_members_as_percent_of_their_mean_size": 2.8}, "PBEsol against r²SCAN+rVV10": {"on_each_member's_sign": {"agree": 2, "disagree": 0}, "on_each_pair's_order": {"agree": 1, "disagree": 0}, "mean_difference": 0.187, "mean_absolute_difference_as_percent_of_the_mean_size": 15.1, "mean_absolute_difference_in_changes_between_members_as_percent_of_their_mean_size": 20.2}, "LDA against r²SCAN+rVV10": {"on_each_member's_sign": {"agree": 2, "disagree": 0}, "on_each_pair's_order": {"agree": 1, "disagree": 0}, "mean_difference": -0.198, "mean_absolute_difference_as_percent_of_the_mean_size": 16.0, "mean_absolute_difference_in_changes_between_members_as_percent_of_their_mean_size": 20.6}, "one-shot HSE06 against r²SCAN+rVV10": {"on_each_member's_sign": {"agree": 2, "disagree": 0}, "on_each_pair's_order": {"agree": 1, "disagree": 0}, "mean_difference": 0.328, "mean_absolute_difference_as_percent_of_the_mean_size": 26.5, "mean_absolute_difference_in_changes_between_members_as_percent_of_their_mean_size": 3.6}}}]}